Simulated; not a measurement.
{"formula": "Cs3Pb2Cl9", "space_group": "P-3m1", "property": "Bader charges", "method": {"name": "r²SCAN+rVV10, with Bader's analysis of the density", "program": "our DFT code", "known_error": "In our tests on over 100 crystals, our DFT code's and VASP's mean charges of an element differed by 0.01 e in the median, and by about 0.3 e at most, in perchlorates, where our DFT code's match a calculation with all the electrons."}, "notes": ["A Bader charge is not an oxidation state: in a salt it's usually smaller, and in an alloy it also counts how the atoms share the space.", "Our own script averages the atoms' charges, and gives any maximum of the density on a bond between two like atoms of a non-metal or metalloid to those atoms.", "Electrons between the atoms, as in an electride, count as an atom's unless the density has a maximum there.", "The values leave out spin–orbit coupling."], "caution": "The crystal's structure or ground state is in some doubt; see the notes after the results.", "values": {"mean_charges_e": {"Cs": 0.88, "Pb": 1.47, "Cl": -0.62}, "mean_basin_volumes_Å3": {"Cs": 38.2, "Pb": 19.2, "Cl": 32.5}}, "structure": {"cell": {"a": 7.466, "c": 9.241}, "sites": [["Cs", "1a", 0, 0, 0], ["Cs", "2d", "1/3", "2/3", 0.3444], ["Pb", "2d", "1/3", "2/3", 0.8142], ["Cl", "3e", 0.5, 0, 0], ["Cl", "6i", 0.1649, 0.8351, 0.6652]], "relaxed_in": "r²SCAN+rVV10", "starting_structure": "a calculated one from the Alexandria database"}, "ground_state": {"method": "r²SCAN+rVV10", "program": "our DFT code", "energy_above_hull_meV_per_atom": 36, "magnetic_order": "none"}, "notes_on_the_results": {"notes": ["The remaining notes are on the crystal's structure and ground state.", "The ground state's bands, in r²SCAN+rVV10, touch or overlap only slightly, and that functional can close a real gap."]}, "run_times": {"this_property": ["Our DFT code, r²SCAN+rVV10 single point with Bader charges (14 atoms, 100 k-points): 36 s on 4 vCPUs (Intel Xeon)."]}}